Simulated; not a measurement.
{"formula": "RaLa2F8", "space_group": "C2/m", "property": "electric field gradients and quadrupole couplings", "method": {"name": "r²SCAN", "program": "dft", "known_error": "In our tests on 74 crystals, 83 quadrupole couplings of various elements lay typically 10% from the measured ones, and within 25% four times in five, though small ones can be far off."}, "notes": ["The gradients are for atoms at rest. Vzz is the tensor's principal value of largest size. A coupling is the size of eQVzz/h, for the isotope's tabulated quadrupole moment Q (Stone, IAEA, INDC(NDS)-0833, 2021). A site's number counts its element's sites in the structure's order.", "We haven't compared a gradient at Ra with measurement, so the known error doesn't cover it.", "The values leave out spin–orbit coupling.", "The remaining notes are on the crystal's structure and ground state.", "Nearly all the compounds of Ra from which the hull is built are copies of like elements' compounds, so a missing competing phase is likelier than usual.", "The gap of a halide in r²SCAN is typically 25 to 35% too narrow, by our tests."], "values": {"sites": {"Ra": {"Vzz_1e21_V_per_m2": 11.5, "asymmetry": 0.25}, "La": {"Vzz_1e21_V_per_m2": 8.47, "asymmetry": 0.26, "Vzz_axis": "at 53° to its shortest bond (to F)", "isotope": "139La", "quadrupole_coupling_size_MHz": 42.2, "highest_NQR_line_MHz": 8.98}, "F1": {"Vzz_1e21_V_per_m2": 1.94, "asymmetry": 0.47}, "F2": {"Vzz_1e21_V_per_m2": -3.07, "asymmetry": 0.25}, "F3": {"Vzz_1e21_V_per_m2": -0.97, "asymmetry": 0.32}}}, "structure": {"cell": {"a": 7.394, "b": 11.145, "c": 4.479, "beta": 100.75}, "sites": [["Ra", "2a", 0, 0, 0], ["La", "4h", 0, 0.3238, 0.5], ["F", "4g", 0, 0.2504, 0], ["F", "4i", 0.3831, 0, 0.2129], ["F", "8j", 0.1856, 0.1379, 0.5626]], "relaxed_in": "r²SCAN", "starting_structure": "a guess, made by putting other elements into another crystal's structure, with its cell estimated from like compounds, by learned potentials and a fit to DFT's volumes"}, "ground_state": {"method": "r²SCAN", "program": "dft", "energy_above_hull_meV_per_atom": 13, "magnetic_order": "none"}, "run_times": {"this_property": ["r²SCAN single point with electric field gradients (11 atoms, 224 k-points): 25 s on 4 vCPUs (Intel Xeon)."]}}